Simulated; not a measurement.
{"formula": "Cs2NpTa3O12", "space_group": "R-3m", "property": "electric field gradients and quadrupole couplings", "method": {"name": "r²SCAN", "program": "dft", "known_error": "In our tests on 74 crystals, 83 quadrupole couplings of various elements lay typically 10% from the measured ones, and within 25% four times in five, though small ones can be far off."}, "notes": ["The gradients are for atoms at rest. Vzz is the tensor's principal value of largest size. A coupling is the size of eQVzz/h, for the isotope's tabulated quadrupole moment Q (Stone, IAEA, INDC(NDS)-0833, 2021). A site's number counts its element's sites in the structure's order. The gradients are calculated with harder PAW data than usual, which can change the gradients at elements other than Np by about a tenth.", "Spin–orbit coupling is left out, which can move the gradients at and beside Np and Ta. In our tests it moved some heavy elements' by next to nothing, and Bi's in Bi₂Se₃ by over half.", "The remaining notes are on the crystal's structure and ground state.", "Where empty 5f levels set the gap, that in r²SCAN can be far narrower than a hybrid functional's, and we haven't tested it against measurement.", "With spin–orbit coupling a gap in r²SCAN is usually too narrow, so it needn't be nearer the real one than the gap without."], "structure": {"cell": {"a": 7.413, "c": 18.787}, "sites": [["Cs", "6c", 0, 0, 0.3859], ["Np", "3a", 0, 0, 0], ["Ta", "9d", 0.5, 0, 0.5], ["O", "18h", 0.1244, 0.8756, 0.1847], ["O", "18h", 0.1271, 0.8729, 0.9378]], "relaxed_in": "r²SCAN", "starting_structure": "a calculated one from the Alexandria database"}, "values": {"sites": {"Cs": {"Vzz_1e21_V_per_m2": 0.137, "asymmetry": 0.0, "isotope": "133Cs", "quadrupole_coupling_size_MHz": 0.011, "highest_NQR_line_MHz": 0.002}, "Np": {"Vzz_1e21_V_per_m2": 2.56, "asymmetry": 0.0, "Vzz_axis": "along c"}, "Ta": {"Vzz_1e21_V_per_m2": 30.1, "asymmetry": 0.13, "isotope": "181Ta", "quadrupole_coupling_size_MHz": 2304, "highest_NQR_line_MHz": 493}, "O1": {"Vzz_1e21_V_per_m2": -1.93, "asymmetry": 0.53, "isotope": "17O", "quadrupole_coupling_size_MHz": 1.2, "highest_NQR_line_MHz": 0.342}, "O2": {"Vzz_1e21_V_per_m2": 3.86, "asymmetry": 0.06, "isotope": "17O", "quadrupole_coupling_size_MHz": 2.39, "highest_NQR_line_MHz": 0.717}}}, "ground_state": {"method": "r²SCAN", "program": "dft", "energy_above_hull_meV_per_atom": 12, "magnetic_order": "none"}, "run_times": {"this_property": ["r²SCAN single point with electric field gradients (18 atoms, 5×5×5 k-mesh, 800 eV cutoff): 84 s on 4 vCPUs (Intel Xeon)."]}}